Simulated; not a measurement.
{"step": "Al(N(CH3)2)Br* → AlBr* + N(CH3)2*", "face": "γ-TiAl(110)", "about": "Part of a network of reactions for the thermal atomic layer deposition of TiAl on itself. The slab was cut from the crystal at rev-vdW-DF2's lattice (a = 2.808, c = 4.064 Å), and is 8.4 Å thick, with its lowest 57% of atoms held and Al outermost. Its indices are those of the usual four-atom cell, whose a is √2 times that one. In rev-vdW-DF2 it had the lowest surface energy, by only 1 to 3%, of 8 endings of 5 low-index faces that aren't polar, each in its smallest cell, at chemical potentials midway between those of the film's equilibria with its two neighbouring solids. In rev-vdW-DF2's tests of this slab with Cl, CO and an adatom, a finer k-mesh than the energies' moved an energy of adsorption by up to 0.02 eV (1.3%), a wider cell (where the site was the same) by 0.02 eV (1.4%), and more held layers by 0.09 eV (6.0%), where the percentages are of those energies' mean size. The film is taken to be this form of the crystal, though it may grow in another, or be amorphous. The clean slab has no moment in rev-vdW-DF2, but r²SCAN+rVV10 has a magnetic state that is 5 meV an atom lower, which isn't used.", "method": "Plane-wave PAW DFT in our DFT code. rev-vdW-DF2 made the structures and vibrations, from starts that learned potentials proposed, and r²SCAN+rVV10, optB88-vdW and RPBE are single points on those structures. optB88-vdW is close kin to rev-vdW-DF2, so their agreement shows little, and RPBE has no dispersion, so it binds large fragments too weakly. A star marks what is adsorbed. Each fragment is alone in its cell on a clean face, where a film that grows is crowded and rough. Energies are electronic, with no zero-point energy unless they say so. The slab is Al48Ti36, with its lowest 48 atoms held, in a cell of 1.37 nm² by 25 Å, with a dipole correction. Its k-mesh is 2×2 shifted for structures and 3×3 for energies, which are extrapolated from a Gaussian smearing of 0.2 eV. Each energy had a search for lower electronic states. rev-vdW-DF2's also tested for a magnet, and the other methods have spin only where it found one. Wavenumbers are with the slab held still, so by the reduced mass the stretch of a bond to one of its atoms is too low, by up to about half where that atom is much the lighter. Reactants and products are each at their lowest found, and apart, from runs that aren't among those timed here. Atoms count as bonded within 1.22 times the sum of their covalent radii plus 0.1 Å, and hollows of different stacking aren't told apart.", "search": "The learned potential PET-MAD began 18 scans and 40 guesses with the bonds half made, and refined the lowest, which it also tried at 24 other places. Another learned potential climbed from 32 copies of the lowest tops. DFT tried 2 of the lowest paths, and a lower one may exist. Moves between sites and conformers are taken to be faster than the step. One calculator jumped between all these structures, which is the likely cause of any warning on its trajectory's energy.", "known_errors": ["Against 15 barriers of small molecules on Ru, Rh, Ir and NiAl, derived from measurements (three are those of functionals that match molecular beams, one of them RPBE), the mean absolute error was 0.41 eV (46% of the mean size) in rev-vdW-DF2, 0.50 (55%) in r²SCAN+rVV10, 0.35 (39%) in optB88-vdW and 0.16 (18%) in RPBE. On average rev-vdW-DF2 put the 7 from the gas 0.56 eV (77%) too low, the 5 splittings on the surface 0.29 eV (31%) too low and the 3 recombinations 0.28 eV (22%) too high. In rev-vdW-DF2, 29 differences between them of over 0.2 eV (0.87 on average) were 58% off, and 86% had the right sign. So rev-vdW-DF2 missed our pass mark (0.2 eV and 25%, with differences under 50% off and 85% right in sign). RPBE met it. Trends between faces are barely tested. No measured case had a halogen, a precursor or a large ligand, or was on Mo or a silicide.", "In all 26 whole reactions that were checked against tabulated enthalpies (of metal halides, carbonyls and RuO₄), all four methods put the way from the gaseous precursor to the film too far uphill, by a mean 1.6 to 1.9 eV a molecule (47% to 57% of the mean size). Their spread doesn't show this error, and how it's shared among the steps is unknown.", "A random 162 steps were searched again on PET-MAD alone, about three times as hard and from another seed. In rev-vdW-DF2 its top was over 0.1 eV lower (about 14% of a typical barrier) in 24, and that much higher in 11. Only 10 of the lower ones were converged saddles that lead to the products, and those were at most 0.5 eV lower.", "As a test of the program alone, VASP made r²SCAN+rVV10 single points on the same structures for 1099 steps of smaller fragments without spin. Its barriers differed from our DFT code's by a mean 0.004 eV (0.6% of their mean size), and by at most 0.03."], "outcome": "The top is a saddle that was converged on DFT's forces, with a negative curvature along its mode. DFT relaxations from its two sides gave the structures before and after it. Those could stop at 0.05 eV/Å, so either may be a shelf and no true minimum.", "top_above_the_reactants_eV": {"rev-vdW-DF2": 0.92, "r²SCAN+rVV10": 1.02, "optB88-vdW": 0.91, "RPBE": 0.85, "range": "0.17 eV, 18% of their mean size (0.11 eV without RPBE)"}, "reaction_energy_eV": {"rev-vdW-DF2": 0.42, "r²SCAN+rVV10": 0.48, "optB88-vdW": 0.44, "RPBE": 0.41, "range": "0.07 eV, 16% of their mean size (0.06 eV without RPBE)", "signs": "agree"}, "rates": {"about": "By transition-state theory, at kT/h over the highest in free energy of the top and the two sides, with no tunnelling, diffusion or count of equivalent paths. Where two fragments meet, a constant is per site, and is to be multiplied by both coverages. The adsorbate's atoms vibrate harmonically on a rigid slab, with imaginary modes and those under 50 cm⁻¹ raised to that, which understates the entropy of what is loosely bound.", "°C": [200, 300, 400], "forward": {"rev-vdW-DF2_zero_point_change_to_the_top_eV": -0.04, "rev-vdW-DF2_prefactor_over_the_top_at_300_°C_per_s": "1.4e+13", "log10_rate_constant_per_s": {"rev-vdW-DF2": [3.8, 5.5, 6.6], "r²SCAN+rVV10": [2.7, 4.6, 5.9], "optB88-vdW": [3.8, 5.5, 6.7], "RPBE": [4.5, 6.0, 7.1], "range": [1.8, 1.4, 1.2], "range_without_RPBE": [1.1, 0.9, 0.8]}}, "backward": {"rev-vdW-DF2_zero_point_change_to_the_top_eV": -0.03, "rev-vdW-DF2_prefactor_over_the_top_at_300_°C_per_s": "9.5e+12", "log10_rate_constant_per_s": {"rev-vdW-DF2": [8.0, 8.9, 9.5], "r²SCAN+rVV10": [7.5, 8.5, 9.2], "optB88-vdW": [8.2, 9.1, 9.7], "RPBE": [8.5, 9.3, 9.9], "range": [1.0, 0.8, 0.7], "range_without_RPBE": [0.7, 0.6, 0.5]}}}, "in_rev-vdW-DF2": {"apart": {"Al(N(CH3)2)Br*": "Al to 4 Al and 1 Ti; N to 1 Al", "AlBr*": "Al to 4 Al and 1 Ti", "N(CH3)2*": "N to 2 Al"}, "along_the_path": {"before": {"eV_against_the_top_on_the_structures_mesh": -0.91, "parting_Al1–N7_Å": 1.97, "bonded": "Al to 4 Al and 1 Ti; N to 1 Al"}, "top": {"eV_against_the_top_on_the_structures_mesh": 0.0, "parting_Al1–N7_Å": 3.39, "bonded": "Al to 4 Al and 1 Ti; N to 1 Al"}, "after": {"eV_against_the_top_on_the_structures_mesh": -0.54, "parting_Al1–N7_Å": 4.04, "bonded": "Al to 4 Al and 2 Ti; N to 2 Al"}}, "at_the_top": {"bonds_to_the_slab_Å": {"Al1–Ti(s)": [2.55], "Al1–Al(s)": [2.69, 2.7, 3.0, 3.03], "N7–Al(s)": [1.86]}, "own_bonds_Å": {"Al1–Br2": 2.29, "C3–N7": 1.46, "N7–C8": 1.45}, "bader_charge_e": -1.12, "bader_charges_e": {"Al1": 0.39, "Br2": -0.77, "C3": 0.32, "N7": -1.36, "C8": 0.34}, "work_function_eV": {"clean": 4.29, "with_it": 4.43}, "d_band_centre_of_the_bonded_atoms_when_clean_eV": 1.13, "largest_move_of_a_slab_atom_Å": 0.25, "wavenumbers_cm-1": "66i 27 36 71 96 116 123 142 208 212 229 260 285 440 491 935 1036 1061 1106 1136 1223 1382 1403 1411 1423 1433 1454 2851 2858 2897 2906 2976 2976", "structure_Å": "Al1 0.00 0.00 1.19; Br2 -0.07 0.36 3.45; C3 1.10 -3.13 2.72; H4 1.40 -4.13 3.09; H5 0.21 -3.26 2.08; H6 0.80 -2.53 3.61; N7 2.18 -2.48 1.99; C8 3.33 -2.26 2.85; H9 3.06 -1.63 3.72; H10 4.13 -1.76 2.30; H11 3.72 -3.22 3.25; Ti(s) 0.08 -0.50 -1.31; Al(s) 2.13 -1.88 0.23; Al(s) -2.07 -1.86 -0.01; Al(s) 2.22 0.95 -0.02; Al(s) -2.22 0.92 -0.02"}}, "run_times": ["a search for a fragment's poses with the learned potential PET-MAD (95 atoms): 982 s on 16 vCPUs (Intel Xeon).", "a search for a step's saddles with the learned potential PET-MAD (95 atoms): 833 s on 16 vCPUs (AMD EPYC).", "rev-vdW-DF2 search for a saddle and its ends in our DFT code, with the learned potential PET-MAD choosing the steps (95 atoms): 1,122 s on 16 vCPUs (Intel Xeon).", "rev-vdW-DF2 relaxation of a slab in our DFT code (84 atoms): 24 s on 16 vCPUs (AMD EPYC).", "rev-vdW-DF2 single point on a slab in our DFT code, with a search for lower electronic states, 3 runs (84 to 95 atoms): 22 to 260 s each on 16 vCPUs (AMD EPYC).", "r²SCAN+rVV10 single point on a slab in our DFT code, with a search for lower electronic states, 2 runs (84 to 95 atoms): 85 to 148 s each on 16 vCPUs (AMD EPYC).", "optB88-vdW single point on a slab in our DFT code, with a search for lower electronic states, 2 runs (84 to 95 atoms): 35 to 51 s each on 16 vCPUs (AMD EPYC).", "RPBE single point on a slab in our DFT code, with a search for lower electronic states, 2 runs (84 to 95 atoms): 26 to 33 s each on 16 vCPUs (AMD EPYC).", "searches for saddles and their ends with a learned potential, and not DFT (95 atoms): 57 s on one shared H100.", "rev-vdW-DF2 force constants of an adsorbate by finite differences in our DFT code, 2 runs (95 atoms): 721 to 738 s each on 16 vCPUs (Intel Xeon)."]}